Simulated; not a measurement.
{"formula": "Ba4Hf3O10", "space_group": "I4/mmm", "property": "point defect", "of": {"defect": "interstitial O"}, "method": {"name": "HSE06 supercell at one k-point, with the atoms held where r²SCAN left them after a search in PBEsol, and corrected for its size", "program": "VASP 6.6.1, with our DFT code for the band gap and the permittivities, and pydefect 0.10.1 for the correction", "known_error": "This sort of defect wasn't checked systematically, but donors' levels deeper than 0.1 eV were 0.3 eV from measured ones on average, and anion vacancies' 0.5 eV."}, "notes": ["Charges from +2 to −2 were calculated, in a supercell of 85 atoms whose images lie 9.3 Å apart. There, at one mean-value k-point, away from Γ, VASP relaxed 16 defect structures with PBEsol, and then, with r²SCAN, the best at each charge that the defect held. A relaxation stops, often at its first step in the second functional, once it is predicted to gain under 4 meV more in the first or 8 meV in the second, and that gain is counted. One that runs out of steps may have up to 50 meV left. The size correction (after Kumagai and Oba) uses a static permittivity of 24 to 35 by axis.", "Only its likeliest places were calculated, so a lower one may have been missed. Only the nearest neighbours are listed, so longer bonds may be left out.", "The remaining notes are on the crystal's structure and ground state.", "The gap in r²SCAN is typically 20 to 30% too narrow, by our tests."], "caution": "Some of these results are doubtful; see the notes after them.", "values": {"host_band_gap_eV": 5.19, "stable_charges": [0, -2], "transition_levels": [{"charges": "0/-2", "above_valence_band_eV": 2.53, "below_conduction_band_eV": 2.66}]}, "structure": {"cell": {"a": 4.175, "c": 30.163}, "sites": [["Ba", "4e", 0, 0, 0.2963], ["Ba", "4e", 0, 0, 0.4312], ["Hf", "2a", 0, 0, 0], ["Hf", "4e", 0, 0, 0.1394], ["O", "4c", 0, 0.5, 0], ["O", "4e", 0, 0, 0.0693], ["O", "4e", 0, 0, 0.2082], ["O", "8g", 0, 0.5, 0.1386]], "relaxed_in": "r²SCAN", "starting_structure": "a calculated one from the Alexandria database"}, "ground_state": {"method": "r²SCAN", "program": "our DFT code", "energy_above_hull_meV_per_atom": 0, "magnetic_order": "none"}, "notes_on_the_results": {"notes": ["VASP then ran HSE06 on four of the defect's structures and on the perfect cell, with the atoms held. Those are the states that were stable in r²SCAN or might become so, and the hybrid hasn't tested any other charge. The valence-band top is the perfect cell's highest level, moved by r²SCAN's step from its k-point to the true top, and the gap of 5.2 eV is HSE06's by our DFT code. These values leave out spin–orbit coupling, which narrows the ground state's gap by 0.04 eV.", "As the Fermi level rises through the gap, the defect's charge goes from 0 to −2. (0/−2) lies 2.53 eV above the valence-band top and 2.66 eV below the conduction-band bottom. It takes more than one electron at once (negative U), and there the charge −1 lies 0.58 eV higher. No positive state was found to be stable in the gap (though the crossing (+2/0) lies only 0.02 eV inside the valence band).", "Counting from the valence-band top, the study from r²SCAN's energies, in the same gap, has (0/−2) at 2.44 eV.", "At a charge of −2, it has 4 Ba at 2.44 Å and 4 O at 2.83 Å. At a charge of 0, it has 1 O at 1.49 Å, and one O atom has moved 0.7 Å away from it.", "At a charge of +2, HSE06 leaves a force of 1.6 eV/Å, net of any in the perfect cell, on an atom of a localised state that misses being stable by 0.03 eV, so that state might gain up to some tenths of an eV by relaxing.", "HSE06 often makes so wide a gap too narrow, by a few tenths of an eV or, in the widest, by over 2 eV, so levels may lie further from one edge or both than is given, and one just inside the true gap may be missed."]}, "run_times": {"this_property": ["Our DFT code, r²SCAN single point (17 atoms, 49 k-points): 12 s on 4 vCPUs (AMD EPYC).", "Our DFT code, HSE06 single point with band energies (17 atoms, 25 k-points, bands at 3 k-points): 51 s on 16 vCPUs (AMD EPYC).", "Our DFT code, r²SCAN single point with band energies (17 atoms, 81 k-points, bands at 4 k-points): 15 s on 4 vCPUs (AMD EPYC).", "Our DFT code, r²SCAN DFPT Γ-point phonons, permittivity and Born charges with their ground state (17 atoms, 49 k-points, further k-points of its own for the field's response): 48 s on 16 vCPUs (AMD EPYC).", "pydefect, finite-size charge corrections, 18 runs: 2 to 3 s each on 4 vCPUs (AMD EPYC), summing to 50 s.", "Its runs, timed or not, include those on the perfect crystal, and the semilocal search for the defect's structures."]}}